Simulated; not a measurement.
{"formula": "PbPtF6", "space_group": "R-3m", "property": "phonon spectrum", "method": {"name": "harmonic phonons by finite displacements in r²SCAN", "program": "Our DFT code for the forces and phonopy 4.13 for the interpolation, with our own scripts for the force constants and sums", "known_error": "In our tests of r²SCAN, 11 of 136 crystals with a measured structure had an imaginary mode, and in 7 crystals whose lowest mode was at 20i to 73i cm⁻¹, VASP's lay within 9 cm⁻¹ of it."}, "notes": ["The force constants are from frozen waves at 6 distinct wavevectors, on a superlattice that is at least 12 Å across.", "The LO–TO splitting is from Born charges and ε∞ found by perturbation theory in our DFT code with r²SCAN.", "The zone's boundary is listed only where a wave doubles the cell.", "The dispersion's lines are in the reciprocal axes of the conventional cell, and run from Γ up to the wave that doubles the primitive cell. A point with * is interpolated, which is least sure for the lowest branches, and can make a real mode imaginary. At ζ = 0 the longitudinal modes have their shift for that direction.", "A negative frequency is an imaginary one.", "Wavevectors q are in the reciprocal axes of the conventional cell. After ≡ comes the shortest equivalent one.", "The vibrations are calculated without spin–orbit coupling, which can shift them with such heavy atoms.", "The remaining notes are on the crystal's structure and ground state.", "A real form can lie above another if it is made at high pressure or temperature. DFT can also misrank two forms, as r²SCAN puts rutile above anatase, and hcp Co above bcc.", "In our tests on compounds of Rh, Ir, Pd, Pt or Au with oxygen or a halogen, the gap in r²SCAN was typically 30 to 50% narrower than HSE06's, which may itself be too wide.", "With spin–orbit coupling a gap in r²SCAN is usually too narrow, so it needn't be nearer the real one than the gap without."], "caution": "Some of these results are doubtful; see the notes after them.", "structure": {"cell": {"a": 7.294, "c": 7.094}, "sites": [["Pb", "3a", 0, 0, 0], ["Pt", "3b", 0, 0, 0.5], ["F", "18h", 0.1184, 0.8816, 0.6743]], "relaxed_in": "r²SCAN", "starting_structure": "a calculated one from the Materials Project"}, "values": {"has_imaginary_modes": true, "most_imaginary_frequency_cm-1": -65, "most_imaginary_at": "Γ", "highest_frequency_cm-1": 629, "optical_frequencies_at_gamma_cm-1": [-65, 16, 16, 77, 133, 133, 225, 225, 234, 234, 234, 269, 274, 274, 291, 544, 546, 546, 591, 591, 610], "frequencies_at_zone_boundary_cm-1": {"q = (1/2, 0, 1/2)": [-21, 36, 45, 72, 75, 87, 100, 103, 108, 187, 219, 230, 244, 251, 252, 277, 295, 321, 549, 569, 576, 580, 599, 629], "q = (0, 1/2, 1)": [17, 40, 55, 56, 71, 92, 93, 125, 126, 202, 210, 240, 246, 248, 261, 262, 298, 305, 545, 568, 581, 588, 589, 600], "q = (0, 0, 3/2) ≡ (0, 1, 1/2)": [60, 60, 67, 69, 77, 77, 85, 85, 176, 187, 202, 209, 209, 239, 239, 292, 292, 347, 546, 546, 566, 590, 590, 603]}, "dispersion_cm-1": {"(ζ, 0, 0)": {"ζ = 0": [-65, 0, 0, 0, 16, 77, 108, 133, 133, 225, 233, 234, 234, 234, 269, 274, 274, 291, 544, 546, 591, 591, 609, 610], "ζ = 3/8*": [10, 28, 32, 49, 66, 83, 90, 120, 127, 210, 213, 236, 238, 243, 263, 280, 288, 296, 545, 549, 589, 590, 596, 609], "ζ = 3/4*": [26, 48, 49, 52, 77, 94, 98, 114, 124, 203, 212, 228, 247, 251, 253, 283, 295, 303, 551, 561, 584, 586, 587, 603], "ζ = 9/8*": [32, 44, 50, 58, 63, 93, 105, 112, 124, 204, 217, 225, 250, 250, 251, 282, 294, 306, 555, 563, 583, 585, 586, 602], "ζ = 3/2": [17, 40, 55, 56, 71, 92, 93, 125, 126, 202, 210, 240, 246, 248, 261, 262, 298, 305, 545, 568, 581, 588, 589, 600]}, "(ζ, ζ, 0)": {"ζ = 0": [-65, 0, 0, 0, 16, 77, 108, 133, 133, 225, 233, 234, 234, 234, 269, 274, 274, 291, 544, 546, 591, 591, 609, 610], "ζ = 1/6*": [-4, 15, 24, 39, 41, 82, 96, 121, 133, 212, 221, 235, 237, 241, 266, 276, 286, 294, 545, 547, 590, 591, 599, 611], "ζ = 1/4*": [2, 25, 36, 56, 81, 86, 87, 110, 132, 202, 215, 237, 240, 245, 262, 274, 295, 296, 545, 551, 588, 590, 595, 607], "ζ = 1/3*": [9, 29, 45, 62, 82, 86, 99, 110, 131, 197, 212, 238, 244, 247, 260, 270, 297, 301, 545, 557, 587, 587, 592, 603], "ζ = 1/2": [17, 40, 55, 56, 71, 92, 93, 125, 126, 202, 210, 240, 246, 248, 261, 262, 298, 305, 545, 568, 581, 588, 589, 600]}, "(0, 0, ζ)": {"ζ = 0": [-65, 0, 0, 0, 16, 16, 133, 133, 136, 225, 225, 234, 234, 234, 269, 274, 274, 305, 546, 546, 591, 591, 608, 610], "ζ = 3/8*": [-31, 27, 27, 44, 44, 67, 108, 108, 121, 212, 225, 225, 244, 244, 263, 278, 278, 318, 557, 557, 591, 591, 598, 621], "ζ = 3/4": [36, 36, 46, 46, 72, 87, 103, 104, 104, 213, 213, 241, 244, 258, 258, 282, 282, 307, 568, 568, 584, 584, 590, 614], "ζ = 9/8*": [45, 45, 52, 66, 66, 83, 106, 106, 140, 210, 210, 217, 236, 245, 245, 290, 290, 322, 554, 554, 577, 586, 586, 602], "ζ = 3/2": [60, 60, 67, 69, 77, 77, 85, 85, 176, 187, 202, 209, 209, 239, 239, 292, 292, 347, 546, 546, 566, 590, 590, 603]}}, "density_of_states": {"bin_width_cm-1": 40, "percent_of_modes": [6, 14, 14, 3, 3, 12, 13, 8, 1, 0, 0, 0, 0, 7, 13, 5], "percent_imaginary": 0.8}, "mean_frequency_cm-1": null, "zero_point_energy_meV_per_atom": null, "vibrational_entropy_J_per_K_mol_atoms": null, "isochoric_heat_capacity_J_per_K_mol_atoms": null}, "ground_state": {"method": "r²SCAN", "program": "our DFT code", "energy_above_hull_meV_per_atom": 9, "magnetic_order": "none"}, "notes_on_the_results": {"notes": ["There are imaginary modes at 2 of the 6 wavevectors that were calculated. The lowest calculated mode is 65i cm⁻¹ at Γ. It has 100% of its kinetic energy on F, and moves the atoms mostly perpendicular to c. F moves furthest. So the crystal would distort at 0 K, unless zero-point motion prevents it. Heat can make such a structure stable, which harmonic phonons can't show.", "The optical frequencies at Γ are without the shift of the longitudinal modes, which takes none above the highest.", "The sums over the modes don't count as values, since they need every mode to be real. With every imaginary mode, which is 0.8% of all, taken as a real one of the same size, the sums over the zone give a mean frequency of 267 cm⁻¹, a zero-point energy of 49.7 meV per atom, and at 298 K an entropy of 30.2 and a heat capacity of 20.9 J/(K·mol of atoms). The lowest gap in the spectrum runs from 176 to 185 cm⁻¹.", "The remaining notes are on the crystal's structure and ground state.", "The crystal lies 9 meV per atom above another structure of this formula, one from our own calculations in space group R-3."]}, "run_times": {"this_property": ["Our DFT code, r²SCAN single point (8 atoms, 432 k-points): 12 s on 4 vCPUs (AMD EPYC).", "Our DFT code, r²SCAN single point, 38 runs: from 9 s (8 atoms, 432 k-points) to 52 s (32 atoms, 108 k-points) on 16 vCPUs, summing to 13 min.", "Our DFT code, r²SCAN DFPT permittivity and Born charges with their ground state (8 atoms, 175 k-points, further k-points of its own for the field's response): 13 s on 16 vCPUs (AMD EPYC).", "phonopy, phonon spectrum and thermal properties from given force constants (8 atoms): 2 s on 4 vCPUs (AMD EPYC).", "phonopy, phonon density of states from given force constants (8 atoms): 2 s on 4 vCPUs (AMD EPYC).", "phonopy, phonon dispersion from given force constants (8 atoms): 1 s on 4 vCPUs (AMD EPYC).", "Together these used 3.7 vCPU-hours."]}}